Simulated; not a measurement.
{"formula": "C14H18Br2N2O2", "space_group": "P2_1/c", "property": "spin–orbit splittings at the band edges", "method": {"name": "r²SCAN with spin–orbit coupling", "program": "dft", "known_error": "In our tests on 11 semiconductors with no atom heavier than tellurium, r²SCAN's split-off energies were typically 5% under the measured ones (in Carrier and Wei, arXiv:cond-mat/0403409), while its gaps are usually too narrow, and its spin splittings have had only one test against measurement (Sakano et al., arXiv:1205.3005)."}, "notes": ["The bands, and so the gap, were made self-consistent with spin–orbit coupling, with no atom moved.", "The crystal has an inversion, which with time reversal keeps every level twofold, so no band's spins are split.", "Coordinates of k are in the reciprocal axes of the conventional cell.", "The remaining notes are on the crystal's structure and ground state.", "In a crystal of molecules, the gap in r²SCAN+rVV10 was typically 35 to 45% narrower than by G₀W₀ in our tests."], "structure": {"cell": {"a": 13.785, "b": 6.329, "c": 9.128, "beta": 105.69}, "sites": [["C", "4e", 0.0189, 0.1974, 0.0708], ["C", "4e", 0.0593, 0.5724, 0.41], ["C", "4e", 0.0793, 0.1248, 0.9807], ["C", "4e", 0.2201, 0.1244, 0.5578], ["C", "4e", 0.2973, 0.5302, 0.8552], ["C", "4e", 0.3149, 0.0485, 0.5165], ["C", "4e", 0.3718, 0.61, 0.1303], ["H", "4e", 0.0321, 0.1492, 0.6243], ["H", "4e", 0.1059, 0.6282, 0.3395], ["H", "4e", 0.1861, 0.1902, 0.8682], ["H", "4e", 0.2539, 0.6772, 0.8424], ["H", "4e", 0.2573, 0.0821, 0.2699], ["H", "4e", 0.3264, 0.7537, 0.1175], ["H", "4e", 0.3696, 0.5655, 0.834], ["H", "4e", 0.3849, 0.5532, 0.2465], ["H", "4e", 0.4432, 0.649, 0.1074], ["O", "4e", 0.2021, 0.0647, 0.6759], ["N", "4e", 0.1609, 0.2404, 0.9574], ["Br", "4e", 0.4025, 0.1894, 0.039]], "relaxed_in": "r²SCAN+rVV10", "starting_structure": "a measured one from the Crystallography Open Database"}, "values": {"r²SCAN_gap_without_the_coupling_eV": 2.95, "r²SCAN_gap_with_the_coupling_eV": 2.95, "valence_top_at": "Γ", "conduction_bottom_at": "near k = (0.5, 0.09, 0)", "valence_spin_splitting_meV": 0, "valence_spin_splitting_coefficient_α_eV_Å": 0, "conduction_spin_splitting_meV": 0, "conduction_spin_splitting_coefficient_α_eV_Å": 0}, "ground_state": {"method": "r²SCAN+rVV10", "program": "dft", "energy_above_hull_meV_per_atom": 199, "magnetic_order": "none"}, "notes_on_the_results": {"notes": ["Without the coupling, neither edge is a threefold level that lies clear of the other bands, so no split-off energy is given.", "The remaining notes are on the crystal's structure and ground state.", "Its volume ends 7% smaller than in the measured structure from which it began. The calculation leaves out thermal and zero-point expansion."]}, "run_times": {"this_property": ["r²SCAN single point, 2 runs (76 atoms): 5 s (12 k-points) and 20 s (48 k-points) on 16 vCPUs.", "r²SCAN single point with band energies, 3 runs (76 atoms, 12 k-points): from 12 s (bands at 15 k-points) to 17 s (bands at 20 k-points) on 16 vCPUs (AMD EPYC), summing to 44 s.", "r²SCAN+SOC single point with band energies (76 atoms, 12 k-points, with a search for the band edges over many further k-points): 26 s on 16 vCPUs (Intel Xeon).", "Together these used 25 vCPU-minutes."]}}